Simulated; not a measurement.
{"formula": "SrSiO3", "space_group": "R-3c", "property": "spin–orbit splittings at the band edges", "method": {"name": "r²SCAN with spin–orbit coupling", "program": "dft", "known_error": "In our tests on 11 semiconductors with no atom heavier than tellurium, r²SCAN's split-off energies were typically 5% under the measured ones (in Carrier and Wei, arXiv:cond-mat/0403409), while its gaps are usually too narrow, and its spin splittings have had only one test against measurement (Sakano et al., arXiv:1205.3005)."}, "notes": ["The bands, and so the gap, were made self-consistent with spin–orbit coupling, with no atom moved.", "The crystal has an inversion, which with time reversal keeps every level twofold, so no band's spins are split.", "Coordinates of k are in the reciprocal axes of the conventional cell.", "The remaining notes are on the crystal's structure and ground state.", "The gap in r²SCAN is typically 20 to 30% too narrow, by our tests."], "caution": "The crystal's structure or ground state is in some doubt; see the notes after the results.", "structure": {"cell": {"a": 7.027, "c": 31.053}, "sites": [["Sr", "6b", 0, 0, 0], ["Sr", "12c", 0, 0, 0.1614], ["Si", "18e", 0.253, 0, 0.25], ["O", "18e", 0.7871, 0, 0.25], ["O", "36f", 0.002, 0.3643, 0.2951]], "relaxed_in": "r²SCAN", "starting_structure": "a calculated one from the Open Quantum Materials Database"}, "values": {"r²SCAN_gap_without_the_coupling_eV": 5.11, "r²SCAN_gap_with_the_coupling_eV": 5.11, "valence_top_at": "near k = (0.22, 0.01, 0.75)", "conduction_bottom_at": "Γ", "valence_spin_splitting_meV": 0, "valence_spin_splitting_coefficient_α_eV_Å": 0, "conduction_spin_splitting_meV": 0, "conduction_spin_splitting_coefficient_α_eV_Å": 0}, "ground_state": {"method": "r²SCAN", "program": "dft", "energy_above_hull_meV_per_atom": 83, "magnetic_order": "none"}, "notes_on_the_results": {"notes": ["Without the coupling, neither edge is a threefold level that lies clear of the other bands, so no split-off energy is given.", "The remaining notes are on the crystal's structure and ground state.", "The crystal's relaxation began in space group C2/c with 30 atoms in the primitive cell, and ended within 0.03 Å of the higher symmetry of space group R-3c.", "The crystal lies 83 meV per atom above another structure of this formula, a measured one (COD 2006166) in space group C2/c."]}, "run_times": {"this_property": ["r²SCAN+SOC single point with band energies (30 atoms, 24 k-points, with a search for the band edges over many further k-points): 25 s on 16 vCPUs (AMD EPYC)."]}}